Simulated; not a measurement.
{"formula": "Na4DyEr3Se8", "space_group": "R-3m", "property": "refractive index and optical absorption", "method": {"name": "r²SCAN+rVV10 by independent particles, moved to HSE06's gap, without excitons, local fields, phonons or spin–orbit coupling", "program": "our DFT code", "known_error": "We have no test with 4f electrons held in the core, and in our tests on 54 other crystals with direct gaps over 1.2 eV, it missed the refractive index measured below the gap by 3% on average."}, "notes": ["The 4f electrons of Dy and Er are held in the core, so every transition from or to them is missing, and the real crystal can absorb light below these onsets.", "The onsets share the error of HSE06's gap. In our tests on six semiconductors with 4f electrons in the core, HSE06's gap was narrower than the measured one, mostly an edge of absorption, by 0.35 eV on average and by up to 0.6.", "The remaining notes are on the crystal's structure and ground state.", "Dy and Er are calculated as trivalent, with their 4f electrons held in the core, so those moments and levels are left out. Their PAW files are pslibrary's, regenerated with an added f projector that was set by agreement with VASP.", "The gap in r²SCAN+rVV10 is usually too narrow, but the 4f levels that are left out, above all Pr's and Tb's, can really lie inside a wide gap, and make the real one narrower still."], "values": {"refractive_index_at_long_wavelengths": 2.37, "electronic_permittivity": 5.6, "refractive_index_at_589_nm": 2.52, "refractive_index_at_589_nm_by_polarisation": {"across c": 2.58, "along c": 2.4}, "birefringence_at_long_wavelengths": 0.131, "birefringence_at_589_nm": 0.179, "abbe_number": null, "onset_of_direct_absorption_at_1_per_μm_eV": 3.62, "onset_above_band_gap_eV": 0.98, "onset_of_direct_absorption_at_10_per_μm_eV": 3.7, "direct_absorption_at_589_nm_per_μm": 0, "efficiency_of_an_ideal_solar_cell_0.5_μm_thick_by_direct_absorption_percent": 0.7}, "structure": {"cell": {"a": 8.152, "c": 20.581}, "sites": [["Na", "3a", 0, 0, 0], ["Na", "9e", 0.5, 0, 0], ["Dy", "3b", 0, 0, 0.5], ["Er", "9d", 0.5, 0, 0.5], ["Se", "6c", 0, 0, 0.2435], ["Se", "18h", 0.1657, 0.8343, 0.0895]], "relaxed_in": "r²SCAN+rVV10", "starting_structure": "a calculated one from the Alexandria database"}, "ground_state": {"method": "r²SCAN+rVV10", "program": "our DFT code", "energy_above_hull_meV_per_atom": 0, "magnetic_order_without_4f_moments": "none"}, "notes_on_the_results": {"notes": ["Every transition is moved up by 0.44 eV, which makes the least direct gap 2.65 eV, as in HSE06. That is also its band gap. The calculated cell is nearly 4 copies of a smaller one, whose bands it folds together, so the least direct gap here may be an indirect gap of that smaller cell.", "The transition across r²SCAN+rVV10's least direct gap, at Γ in this cell's folded zone, is forbidden or nearly so: its Kane energy 2|p|²/m is under 0.01 eV. The first transition at that point whose mean Kane energy is 1 eV or more lies 1.00 eV higher.", "Direct absorption that is under 1 per μm, but can still matter in a thick piece, begins at the least direct gap of 2.65 eV.", "The polarisations' onsets lie close together: their spread, from where one reaches 1 per μm to where all do, is 0.06 eV.", "Up to 10 eV, the mean ε₂, smoothed by 0.1 eV, has peaks of 12 at 4.1 eV and 10 at 6.7 eV.", "The mean index rises by 0.1320 from 656 to 486 nm, for an Abbe number of 11.5, which doesn't count, since the crystal absorbs at or near those wavelengths.", "Sunlight (AM1.5G) offers 4.6 mA/cm² above the band gap of 2.65 eV, of which a film 500 nm thick on a mirror, with no reflection at its front, absorbs 0.3. With only the radiative loss of a perfect absorber with that gap, a film's efficiency would be 0.7%."]}, "run_times": {"this_property": ["Our DFT code, HSE06 single point with band energies (16 atoms, 3×3×3 k-mesh, bands at 2 k-points): 1.9 min on 16 vCPUs (Intel Xeon).", "Our DFT code, r²SCAN+rVV10 single point with independent-particle optics (16 atoms, 50 k-points, 197 bands, k·p interpolation between the k-points): 3.0 min on 4 vCPUs (Intel Xeon).", "Our DFT code, r²SCAN+rVV10 single point with independent-particle optics (16 atoms, 50 k-points, 1 k-point for the optics, 48 empty bands): 53 s on 4 vCPUs (Intel Xeon).", "Together these used 45 vCPU-minutes."]}}